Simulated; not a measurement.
{"formula": "Ti2VNi9", "space_group": "P4/mmm", "property": "orbital make-up of the electronic states", "method": {"name": "r²SCAN, with Löwdin's projections of the states", "program": "our DFT code", "known_error": "In our tests on 61 crystals, our DFT code and VASP agreed within 0.05 eV on a centre and 1 point on a share nine times in ten, but another choice of orbitals often changes a share by 10 to 60% of itself, and typically moves a centre by 0.1 eV, or by 0.3 for an early metal's d and 0.7 for a metal's p."}, "notes": ["Our DFT code projects the states on free atoms' orbitals, made orthogonal by Löwdin's method, and our own script averages over energy, so counts and shares are approximate.", "A shell's centre is the mean energy of the middle 80% of its filled states, over all its element's atoms, and its marks are the means around their 10% and 90% points. Its count includes its share of the bonds, so a formally empty shell has one too.", "Energies are from the Fermi level, and states are counted down to −12 eV, or −17 for Ti 3d and V 3d. A shell may have gaps between its marks, so its centre is a mean and needn't be a level. Weight in a distant band can pull a mark far out, and the centre too.", "Densities of states are of both spins, and are converged to about 5%, except beside narrow peaks and in dips. Those at the Fermi level are averaged over about 0.1 eV, so beside a steep edge they take in its tail.", "The rest of the states lies in shells that aren't named, such as most elements' outer s, or in no orbital, as between the atoms. Most metals' empty p shells aren't projected on, so their neighbours' counts and shares take in part of that weight.", "The remaining notes are on the crystal's structure and ground state.", "r²SCAN can give a metal moments that are too large, or that the real one lacks, and can choose the wrong order."], "caution": "The crystal's structure or ground state is in some doubt; see the notes after the results.", "structure": {"cell": {"a": 3.555, "c": 10.709}, "sites": [["Ti", "2g", 0, 0, 0.3322], ["V", "1a", 0, 0, 0], ["Ni", "1c", 0.5, 0.5, 0], ["Ni", "2e", 0, 0.5, 0.5], ["Ni", "2h", 0.5, 0.5, 0.3326], ["Ni", "4i", 0, 0.5, 0.1655]], "relaxed_in": "r²SCAN", "starting_structure": "a calculated one from the Alexandria database"}, "values": {"filled_shells": {"Ti 3d": {"electrons_per_atom": 3.0, "centre_eV": -3.27, "lower_mark_eV": -5.1, "upper_mark_eV": -1.4}, "V 3d": {"electrons_per_atom": 3.9, "centre_eV": -2.71, "lower_mark_eV": -4.9, "upper_mark_eV": -0.3}, "Ni 3d": {"electrons_per_atom": 8.8, "centre_eV": -2.58, "lower_mark_eV": -4.3, "upper_mark_eV": -1.1}}, "states_at_the_fermi_level_per_eV_per_atom": 0.33, "mean_states_per_eV_per_atom_in_ranges_from_the_fermi_level": {"−1.5 to 0 eV": 0.92, "−0.3 to 0 eV": 0.28, "0 to 0.3 eV": 0.48, "0 to 1.5 eV": 1.21}, "shares_at_the_fermi_level_percent": {"Ni 3d": 39, "V 3d": 38, "Ti 3d": 8, "the rest": 15}, "states_at_the_fermi_level_per_eV_per_atom_of_its_element": {"Ti 3d": 0.17, "V 3d": 1.51, "Ni 3d": 0.17}}, "ground_state": {"method": "r²SCAN", "program": "our DFT code", "energy_above_hull_meV_per_atom": 40, "magnetic_order": "ferromagnetic", "kind_of_order_is_decided_in_this_method": false}, "notes_on_the_results": {"notes": ["Within 1.5 eV of the Fermi level the density of states, per eV and atom and averaged over about 0.1 eV, is highest (2.36) at +0.65 eV. It stays above half of that from +0.38 to +1.08 eV. Within 1.5 eV of the Fermi level it is lowest (0.24) at −0.40 eV.", "The remaining notes are on the crystal's structure and ground state.", "Another structure of this formula, one from the Materials Project in space group P-6m2, lies 21 meV per atom below the crystal.", "The magnetic order is undecided, since the lowest states are too close to rank with confidence."]}, "run_times": {"this_property": ["Our DFT code, r²SCAN single point with density of states (12 atoms, 400 k-points, 2,166-point k-mesh for the density of states, spin-polarised): 85 s on 16 vCPUs (Intel Xeon)."]}}